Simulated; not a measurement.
{"formula": "Ca2AlTaO6", "space_group": "P2_1/c", "property": "relaxed structure and ground state", "method": {"name": "HSEsol", "program": "dft", "in_general": "The crystal is relaxed with density functional theory in a plane-wave PAW code, using HSEsol, a hybrid of PBEsol with a quarter of exact exchange at short range, with spin. DFT starts from a learned potential's guess (PET-MAD or PET-OMat) where that lies near the starting structure, and from the starting structure too where the guess goes far. A few collinear magnetic orders are tried wherever a moment survives, and the relaxation keeps the starting symmetry unless such an order lowers it. All this is at 0 K, for perfectly ordered crystals, without zero-point energy, spin–orbit coupling, a Hubbard U or long-range dispersion forces. Here r²SCAN relaxes each crystal first and searches its magnetic orders. HSEsol then relaxes it again on a coarser k-mesh, and its energy is corrected to the usual mesh by the change that r²SCAN shows between the two. In HSE06, where we tested it, that leaves an error of about 2 meV per atom in an insulator, and up to 20 in a metal. Where both functionals give a crystal no moments and a gap of over 0.15 eV, and r²SCAN shows that the coarser mesh displaces its structure, that is corrected in the same way.", "caveats": ["HSEsol keeps HSE06's screening length, which HSE06's authors chose partly by its agreement with 13 solids' measured band gaps, and this crystal may have been among them."]}, "structure": {"cell": {"a": 5.32, "b": 5.386, "c": 9.227, "beta": 125.06}, "sites": [["Ca", "4e", 0.2411, 0.0369, 0.749], ["Al", "2a", 0, 0, 0], ["Ta", "2d", 0.5, 0, 0.5], ["O", "4e", 0.1697, 0.2166, 0.4623], ["O", "4e", 0.2452, 0.7087, 0.4616], ["O", "4e", 0.3181, 0.017, 0.2453]], "relaxed_in": "HSEsol", "starting_structure": "a calculated one from the Open Quantum Materials Database", "before_relaxation": {"space_group": "P2_1/c", "cell": {"a": 5.363, "b": 5.422, "c": 9.299, "beta": 125.05}, "sites": [["Ca", "4e", 0.2402, 0.0368, 0.7486], ["Al", "2a", 0, 0, 0], ["Ta", "2d", 0.5, 0, 0.5], ["O", "4e", 0.1678, 0.2178, 0.4607], ["O", "4e", 0.2423, 0.7085, 0.4599], ["O", "4e", 0.3206, 0.0173, 0.2447]]}}, "values": {"volume_Å3_per_atom": 10.82, "density_g_per_cm3": 5.89, "formation_energy_eV_per_atom": -3.278, "band_gap_eV": 5.93, "least_direct_gap_eV": 6.04, "magnetic_order": "none"}, "notes_on_the_results": {"notes": ["Relaxed Ca₂AlTaO₆: space group P2_1/c, 20 atoms in the primitive cell, 10.82 Å³ per atom, 5.89 g/cm³", "Neighbours: Ca has 10 O (8 at 2.33 to 2.66 and 2 at 3.01 to 3.02 Å) [2 more O at 3.20 to 3.21 Å]. Al has 6 O at 1.90 Å [AlO₆ octahedron]. Ta has 6 O (2 at 1.96 and 4 at 1.97 Å) [TaO₆ octahedron]. O1 has 1 Al at 1.90 Å, 1 Ta at 1.97 Å (Al–O–Ta 156°) and 3 Ca (1 at 2.35, 1 at 2.58 and 1 at 2.63 Å). O2 has 1 Al at 1.90 Å, 1 Ta at 1.97 Å (Al–O–Ta 156°) and 3 Ca (1 at 2.36, 1 at 2.56 and 1 at 2.66 Å). O3 has 1 Al at 1.90 Å, 1 Ta at 1.96 Å (Al–O–Ta 156°) and 4 Ca (2 at 2.33 to 2.44 and 2 at 3.01 to 3.02 Å). The shortest Ca–Al distance is 3.12 Å, Ca–Ta 3.13 Å, Ca–Ca 3.73 Å and Al–Ta 3.78 Å.", "Formation energy: −3.278 eV per atom, from fcc Ca (space group Fm-3m), fcc Al (space group Fm-3m), bcc Ta (space group Im-3m) and O₂ molecules.", "Magnetism: no moments.", "r²SCAN had relaxed the crystal to 11.06 Å³ per atom.", "Band gap (HSEsol): 5.93 eV, indirect, from a point near k = (0.4, 0.39, −0.4) to Γ. The least direct gap is 6.04 eV, at Γ. On this structure r²SCAN's gap is 4.88 eV, and its least direct gap is 4.97 eV. Here k is in the reciprocal axes of the conventional cell."]}, "run_times": {"this_calculation": ["r²SCAN single point, 3 runs (20 atoms): from 7 s (18 k-points) to 43 s (200 k-points) on 4 vCPUs (Intel Xeon), summing to 72 s.", "r²SCAN single point (20 atoms, 200 k-points): 6 s on 16 vCPUs (AMD EPYC).", "r²SCAN relaxation (20 atoms, 36 k-points, 4 steps): 10 s on 4 vCPUs (Intel Xeon 6975P-C).", "HSEsol relaxation (20 atoms, 18 k-points, 5 steps): 74 s on 16 vCPUs (AMD EPYC).", "r²SCAN single point with band energies (20 atoms, 48 k-points, bands at 97 k-points): 9 s on 16 vCPUs (AMD EPYC).", "r²SCAN single point with band energies (20 atoms, 48 k-points, bands at 25 k-points): 18 s on 4 vCPUs (Intel Xeon).", "HSEsol single point with band energies (20 atoms, 24 k-points, bands at 2 k-points): 34 s on 16 vCPUs (AMD EPYC).", "Together these used 39 vCPU-minutes."]}}